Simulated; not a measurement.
{"formula": "HfZrNb2", "space_group": "Cmm2", "property": "plasma frequency and Fermi velocity", "method": {"name": "r²SCAN", "program": "The DFT code and BoltzTraP2 26.3.1", "known_error": "In our tests on 28 metals, its plasma frequencies missed the measured ones by 13% in the median and were mostly too high, most of all in the magnets Fe and FeSn, at 1.7 and 2.6 times the measured."}, "notes": ["BoltzTraP2 interpolated the bands from 1092 irreducible k-points. The sums over the Fermi surface are at 300 K, without spin–orbit coupling. The plasma frequency is Drude's, unscreened. All electrons are taken to have one mean free path λ, which isn't calculated. Correlations that make electrons heavier are left out."], "values": {"plasma_frequency_eV": 4.88, "rms_fermi_velocity_1e5_m_per_s": 3.7, "resistivity_times_mean_free_path_1e-16_ohm_m2": 8.29, "lowest_plasma_frequency_eV": 3.87, "highest_plasma_frequency_eV": 5.71, "resistivity_times_mean_free_path_along_best_axis_1e-16_ohm_m2": 6.33, "resistivity_times_mean_free_path_along_worst_axis_1e-16_ohm_m2": 13.1}, "structure": {"cell": {"a": 3.35, "b": 5.048, "c": 9.606}, "sites": [["Hf", "2a", 0, 0, 0], ["Zr", "2b", 0, 0.5, 0.2862], ["Nb", "2a", 0, 0, 0.5356], ["Nb", "2b", 0, 0.5, 0.7533]], "relaxed_in": "r²SCAN", "starting_structure": "a calculated one from the Materials Project"}, "ground_state": {"method": "r²SCAN", "program": "dft", "energy_above_hull_meV_per_atom": 115, "magnetic_order": "none"}, "notes_on_the_results": {"notes": ["The plasma frequency is 5.71 eV along a, 4.90 along b and 3.87 along c, with a root mean square of 4.88. On their own k-mesh, these sums have 1.35 states per eV and atom at the Fermi level.", "The resistivity times λ is 6.33 × 10⁻¹⁶ Ω m² along a, 7.82 along b and 13.1 along c, with a harmonic mean of 8.29."]}, "run_times": {"this_property": ["r²SCAN single point with band energies, 4 runs (4 atoms, 512 k-points): from 26 s (bands at 187 k-points) to 36 s (bands at 320 k-points) on 4 vCPUs (Intel Xeon), summing to 2.1 min.", "r²SCAN single point with band energies (4 atoms, 512 k-points, bands at 1,092 k-points): 18 s on 16 vCPUs (Intel Xeon).", "BoltzTraP2, band interpolation and Boltzmann transport, 3 runs (4 atoms, 7 bands): from 6 s (187 irreducible k-points) to 12 s (1,092 irreducible k-points) on 4 vCPUs (AMD EPYC), summing to 25 s.", "Together these used 15 vCPU-minutes."]}}